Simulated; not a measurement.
{"formula": "Lu2TiO5", "space_group": "Pnma", "property": "infrared spectrum", "method": {"name": "r²SCAN, from the harmonic vibrations at Γ and the Born charges", "program": "dft", "known_error": "In our tests of r²SCAN on 200 measured infrared and Raman lines of 41 crystals, half of the frequencies were within 1.6% and nine in ten within 7%, soft ones worst, but no intensity was compared with a measurement."}, "notes": ["By symmetry, the optical modes are 16Ag + 8B1g + 16B2g + 8B3g, seen in Raman spectra alone; 15B1u + 7B2u + 15B3u, seen in infrared spectra alone; and 8Au, seen in neither.", "Only a few kinds of bond are examined in naming a mode's motion, so it may also stretch others.", "The lines are at their harmonic, transverse frequencies. Stability away from Γ wasn't calculated. Intensities are areas, averaged over directions and for a mole of the formula as it's written. A relative one has the largest as 100, and is null where symmetry forbids the line. Brackets give the direction of the field that is absorbed. Only the main shares of the kinetic energy are given.", "The remaining notes are on the crystal's structure and ground state.", "In a wide-gap oxide of Ti, V, Nb, Ta, Mo or W, the gap in r²SCAN is typically 0 to 15% below the measured edge of absorption, by our tests."], "caution": "Some of these results are doubtful; see the notes after them.", "structure": {"cell": {"a": 7.251, "b": 3.573, "c": 15.155}, "sites": [["Lu", "4c", 0.0883, 0.25, 0.0895], ["Lu", "4c", 0.1444, 0.25, 0.7342], ["Ti", "4c", 0.1236, 0.25, 0.426], ["O", "4c", 0.2808, 0.25, 0.3292], ["O", "4c", 0.3472, 0.25, 0.5019], ["O", "4c", 0.3919, 0.25, 0.1493], ["O", "4c", 0.4216, 0.25, 0.9537], ["O", "4c", 0.4146, 0.25, 0.679]], "relaxed_in": "r²SCAN", "starting_structure": "a calculated one from the Materials Project"}, "values": {"infrared_active_lines": 37, "strongest_line_cm-1": 320, "its_intensity_km_per_mol": 1871, "total_intensity_km_per_mol": 10118, "highest_polar_longitudinal_frequency_cm-1": 806, "lines": [{"frequency_cm-1": 47, "symmetry": "Ag", "relative_intensity": null, "raman_active": true, "kinetic_energy": "Lu 95%"}, {"frequency_cm-1": 54, "symmetry": "Ag", "relative_intensity": null, "raman_active": true, "kinetic_energy": "Lu 82%"}, {"frequency_cm-1": 60, "symmetry": "Au", "relative_intensity": null, "raman_active": false, "kinetic_energy": "Lu 88%"}, {"frequency_cm-1": 62, "symmetry": "B1u (∥ c)", "relative_intensity": 0, "raman_active": false, "kinetic_energy": "Lu 85%"}, {"frequency_cm-1": 67, "symmetry": "B1g", "relative_intensity": null, "raman_active": true, "kinetic_energy": "Lu 93%"}, {"frequency_cm-1": 70, "symmetry": "B2g", "relative_intensity": null, "raman_active": true, "kinetic_energy": "Lu 92%"}, {"frequency_cm-1": 72, "symmetry": "B3u (∥ a)", "relative_intensity": 0, "raman_active": false, "kinetic_energy": "Lu 97%"}, {"frequency_cm-1": 75, "symmetry": "B3g", "relative_intensity": null, "raman_active": true, "kinetic_energy": "Lu 97%"}, {"frequency_cm-1": 91, "symmetry": "Au", "relative_intensity": null, "raman_active": false, "kinetic_energy": "Lu 93%"}, {"frequency_cm-1": 98, "symmetry": "Ag", "relative_intensity": null, "raman_active": true, "kinetic_energy": "Lu 72%, O 26%"}, {"frequency_cm-1": 101, "symmetry": "B2u (∥ b)", "relative_intensity": 0, "raman_active": false, "kinetic_energy": "Lu 97%"}, {"frequency_cm-1": 103, "symmetry": "B1u (∥ c)", "relative_intensity": 0, "raman_active": false, "kinetic_energy": "Lu 84%"}, {"frequency_cm-1": 104, "symmetry": "B3u (∥ a)", "relative_intensity": 15, "raman_active": false, "kinetic_energy": "Lu 81%, O 17%"}, {"frequency_cm-1": 108, "symmetry": "B2g", "relative_intensity": null, "raman_active": true, "kinetic_energy": "Lu 84%"}, {"frequency_cm-1": 110, "symmetry": "B3g", "relative_intensity": null, "raman_active": true, "kinetic_energy": "Lu 97%"}, {"frequency_cm-1": 111, "symmetry": "B3u (∥ a)", "relative_intensity": 0, "raman_active": false, "kinetic_energy": "Lu 89%"}, {"frequency_cm-1": 112, "symmetry": "B1g", "relative_intensity": null, "raman_active": true, "kinetic_energy": "Lu 97%"}, {"frequency_cm-1": 119, "symmetry": "B2g", "relative_intensity": null, "raman_active": true, "kinetic_energy": "Lu 90%"}, {"frequency_cm-1": 139, "symmetry": "B1u (∥ c)", "relative_intensity": 22, "raman_active": false, "kinetic_energy": "O 72%, Lu 18%"}, {"frequency_cm-1": 142, "symmetry": "Ag", "relative_intensity": null, "raman_active": true, "kinetic_energy": "Lu 85%"}, {"frequency_cm-1": 146, "symmetry": "B2u (∥ b)", "relative_intensity": 1, "raman_active": false, "kinetic_energy": "Ti 59%, Lu 22%, O 19%"}, {"frequency_cm-1": 152, "symmetry": "Au", "relative_intensity": null, "raman_active": false, "kinetic_energy": "Ti 70%, O 19%"}, {"frequency_cm-1": 155, "symmetry": "B1u (∥ c)", "relative_intensity": 4, "raman_active": false, "kinetic_energy": "O 59%, Lu 21%, Ti 20%"}, {"frequency_cm-1": 162, "symmetry": "B2g", "relative_intensity": null, "raman_active": true, "kinetic_energy": "O 83%, Ti 15%"}, {"frequency_cm-1": 165, "symmetry": "B3u (∥ a)", "relative_intensity": 25, "raman_active": false, "kinetic_energy": "O 62%, Lu 22%, Ti 16%"}, {"frequency_cm-1": 174, "symmetry": "Ag", "relative_intensity": null, "raman_active": true, "kinetic_energy": "O 63%, Lu 19%, Ti 18%"}, {"frequency_cm-1": 176, "symmetry": "B3u (∥ a)", "relative_intensity": 0, "raman_active": false, "kinetic_energy": "Ti 52%, O 43%"}, {"frequency_cm-1": 184, "symmetry": "B2g", "relative_intensity": null, "raman_active": true, "kinetic_energy": "Lu 52%, O 28%, Ti 20%"}, {"frequency_cm-1": 187, "symmetry": "B1g", "relative_intensity": null, "raman_active": true, "kinetic_energy": "Ti 74%, O 22%"}, {"frequency_cm-1": 194, "symmetry": "B3g", "relative_intensity": null, "raman_active": true, "kinetic_energy": "Ti 83%, O 17%"}, {"frequency_cm-1": 202, "symmetry": "B1u (∥ c)", "relative_intensity": 0, "raman_active": false, "kinetic_energy": "Lu 83%, O 16%"}, {"frequency_cm-1": 207, "symmetry": "Ag", "relative_intensity": null, "raman_active": true, "kinetic_energy": "Ti 51%, O 43%"}, {"frequency_cm-1": 211, "symmetry": "B2g", "relative_intensity": null, "raman_active": true, "kinetic_energy": "Ti 37%, Lu 36%, O 27%"}, {"frequency_cm-1": 229, "symmetry": "B3u (∥ a)", "relative_intensity": 1, "raman_active": false, "kinetic_energy": "O 80%"}, {"frequency_cm-1": 238, "symmetry": "Ag", "relative_intensity": null, "raman_active": true, "kinetic_energy": "O 77%, Lu 16%"}, {"frequency_cm-1": 254, "symmetry": "B1u (∥ c)", "relative_intensity": 0, "raman_active": false, "kinetic_energy": "O 90%"}, {"frequency_cm-1": 259, "symmetry": "B2g", "relative_intensity": null, "raman_active": true, "kinetic_energy": "O 86%"}, {"frequency_cm-1": 284, "symmetry": "Au", "relative_intensity": null, "raman_active": false, "kinetic_energy": "O 97%"}, {"frequency_cm-1": 287, "symmetry": "B1g", "relative_intensity": null, "raman_active": true, "kinetic_energy": "O 80%, Ti 16%"}, {"frequency_cm-1": 291, "symmetry": "B2u (∥ b)", "relative_intensity": 21, "raman_active": false, "kinetic_energy": "O 92%"}, {"frequency_cm-1": 300, "symmetry": "B3u (∥ a)", "relative_intensity": 10, "raman_active": false, "kinetic_energy": "O 88%"}, {"frequency_cm-1": 301, "symmetry": "B3g", "relative_intensity": null, "raman_active": true, "kinetic_energy": "O 89%"}, {"frequency_cm-1": 306, "symmetry": "B1u (∥ c)", "relative_intensity": 4, "raman_active": false, "kinetic_energy": "O 60%, Ti 33%"}, {"frequency_cm-1": 311, "symmetry": "Ag", "relative_intensity": null, "raman_active": true, "kinetic_energy": "Ti 53%, O 31%, Lu 16%"}, {"frequency_cm-1": 313, "symmetry": "B2g", "relative_intensity": null, "raman_active": true, "kinetic_energy": "Ti 47%, O 34%, Lu 20%"}, {"frequency_cm-1": 319, "symmetry": "B1u (∥ c)", "relative_intensity": 38, "raman_active": false, "kinetic_energy": "O 62%, Ti 30%"}, {"frequency_cm-1": 320, "symmetry": "B2u (∥ b)", "relative_intensity": 100, "raman_active": false, "kinetic_energy": "O 85%"}, {"frequency_cm-1": 333, "symmetry": "B3u (∥ a)", "relative_intensity": 55, "raman_active": false, "kinetic_energy": "O 51%, Ti 43%"}, {"frequency_cm-1": 335, "symmetry": "Au", "relative_intensity": null, "raman_active": false, "kinetic_energy": "O 85%"}, {"frequency_cm-1": 335, "symmetry": "B2g", "relative_intensity": null, "raman_active": true, "kinetic_energy": "O 87%"}, {"frequency_cm-1": 336, "symmetry": "Ag", "relative_intensity": null, "raman_active": true, "kinetic_energy": "O 93%"}, {"frequency_cm-1": 352, "symmetry": "B1u (∥ c)", "relative_intensity": 50, "raman_active": false, "kinetic_energy": "O 51%, Ti 44%"}, {"frequency_cm-1": 365, "symmetry": "B3u (∥ a)", "relative_intensity": 18, "raman_active": false, "kinetic_energy": "O 77%, Ti 20%"}, {"frequency_cm-1": 368, "symmetry": "B3g", "relative_intensity": null, "raman_active": true, "kinetic_energy": "O 97%"}, {"frequency_cm-1": 382, "symmetry": "B1g", "relative_intensity": null, "raman_active": true, "kinetic_energy": "O 96%"}, {"frequency_cm-1": 392, "symmetry": "Au", "relative_intensity": null, "raman_active": false, "kinetic_energy": "O 99%"}, {"frequency_cm-1": 394, "symmetry": "B1u (∥ c)", "relative_intensity": 4, "raman_active": false, "kinetic_energy": "O 92%"}, {"frequency_cm-1": 396, "symmetry": "B1g", "relative_intensity": null, "raman_active": true, "kinetic_energy": "O 97%"}, {"frequency_cm-1": 400, "symmetry": "B2u (∥ b)", "relative_intensity": 2, "raman_active": false, "kinetic_energy": "O 97%"}, {"frequency_cm-1": 401, "symmetry": "B3g", "relative_intensity": null, "raman_active": true, "kinetic_energy": "O 96%"}, {"frequency_cm-1": 409, "symmetry": "Ag", "relative_intensity": null, "raman_active": true, "kinetic_energy": "O 98%"}, {"frequency_cm-1": 424, "symmetry": "B2u (∥ b)", "relative_intensity": 29, "raman_active": false, "kinetic_energy": "O 96%"}, {"frequency_cm-1": 432, "symmetry": "Au", "relative_intensity": null, "raman_active": false, "kinetic_energy": "O 95%"}, {"frequency_cm-1": 436, "symmetry": "B3u (∥ a)", "relative_intensity": 9, "raman_active": false, "kinetic_energy": "O 93%"}, {"frequency_cm-1": 436, "symmetry": "B2g", "relative_intensity": null, "raman_active": true, "kinetic_energy": "O 96%"}, {"frequency_cm-1": 436, "symmetry": "B1g", "relative_intensity": null, "raman_active": true, "kinetic_energy": "O 99%"}, {"frequency_cm-1": 443, "symmetry": "B3g", "relative_intensity": null, "raman_active": true, "kinetic_energy": "O 99%"}, {"frequency_cm-1": 443, "symmetry": "B1u (∥ c)", "relative_intensity": 5, "raman_active": false, "kinetic_energy": "O 89%"}, {"frequency_cm-1": 443, "symmetry": "Ag", "relative_intensity": null, "raman_active": true, "kinetic_energy": "O 99%"}, {"frequency_cm-1": 447, "symmetry": "B2g", "relative_intensity": null, "raman_active": true, "kinetic_energy": "O 97%"}, {"frequency_cm-1": 457, "symmetry": "B3u (∥ a)", "relative_intensity": 17, "raman_active": false, "kinetic_energy": "O 91%"}, {"frequency_cm-1": 474, "symmetry": "Ag", "relative_intensity": null, "raman_active": true, "kinetic_energy": "O 94%"}, {"frequency_cm-1": 496, "symmetry": "Ag", "relative_intensity": null, "raman_active": true, "kinetic_energy": "O 83%, Ti 16%"}, {"frequency_cm-1": 500, "symmetry": "B2g", "relative_intensity": null, "raman_active": true, "kinetic_energy": "O 78%, Ti 21%"}, {"frequency_cm-1": 521, "symmetry": "B1u (∥ c)", "relative_intensity": 2, "raman_active": false, "kinetic_energy": "O 97%"}, {"frequency_cm-1": 522, "symmetry": "B3u (∥ a)", "relative_intensity": 1, "raman_active": false, "kinetic_energy": "O 96%"}, {"frequency_cm-1": 541, "symmetry": "B2g", "relative_intensity": null, "raman_active": true, "kinetic_energy": "O 97%"}, {"frequency_cm-1": 543, "symmetry": "Ag", "relative_intensity": null, "raman_active": true, "kinetic_energy": "O 94%"}, {"frequency_cm-1": 545, "symmetry": "B2u (∥ b)", "relative_intensity": 83, "raman_active": false, "kinetic_energy": "O 91%", "motion": "stretches Ti–O"}, {"frequency_cm-1": 546, "symmetry": "Au", "relative_intensity": null, "raman_active": false, "kinetic_energy": "O 91%", "motion": "stretches Ti–O"}, {"frequency_cm-1": 560, "symmetry": "B3u (∥ a)", "relative_intensity": 3, "raman_active": false, "kinetic_energy": "O 96%"}, {"frequency_cm-1": 599, "symmetry": "B1u (∥ c)", "relative_intensity": 9, "raman_active": false, "kinetic_energy": "O 91%"}, {"frequency_cm-1": 604, "symmetry": "B2g", "relative_intensity": null, "raman_active": true, "kinetic_energy": "O 89%"}, {"frequency_cm-1": 616, "symmetry": "Ag", "relative_intensity": null, "raman_active": true, "kinetic_energy": "O 94%", "motion": "stretches Ti–O"}, {"frequency_cm-1": 627, "symmetry": "B1u (∥ c)", "relative_intensity": 0, "raman_active": false, "kinetic_energy": "O 99%"}, {"frequency_cm-1": 630, "symmetry": "B3u (∥ a)", "relative_intensity": 3, "raman_active": false, "kinetic_energy": "O 93%", "motion": "stretches Ti–O"}, {"frequency_cm-1": 650, "symmetry": "B1g", "relative_intensity": null, "raman_active": true, "kinetic_energy": "O 96%", "motion": "stretches Ti–O"}, {"frequency_cm-1": 650, "symmetry": "B3g", "relative_intensity": null, "raman_active": true, "kinetic_energy": "O 96%", "motion": "stretches Ti–O"}, {"frequency_cm-1": 660, "symmetry": "B2g", "relative_intensity": null, "raman_active": true, "kinetic_energy": "O 99%"}, {"frequency_cm-1": 708, "symmetry": "B1u (∥ c)", "relative_intensity": 6, "raman_active": false, "kinetic_energy": "O 95%", "motion": "stretches Ti–O"}, {"frequency_cm-1": 717, "symmetry": "B3u (∥ a)", "relative_intensity": 2, "raman_active": false, "kinetic_energy": "O 84%, Ti 15%", "motion": "stretches Ti–O"}, {"frequency_cm-1": 730, "symmetry": "Ag", "relative_intensity": null, "raman_active": true, "kinetic_energy": "O 86%", "motion": "stretches Ti–O"}, {"frequency_cm-1": 755, "symmetry": "B2g", "relative_intensity": null, "raman_active": true, "kinetic_energy": "O 85%", "motion": "stretches Ti–O"}]}, "ground_state": {"method": "r²SCAN", "program": "dft", "energy_above_hull_meV_per_atom": 15, "magnetic_order": "none"}, "notes_on_the_results": {"notes": ["The second strongest line, at 545 cm⁻¹, is 83% as strong as the strongest, so a small error could make them change places.", "The Born charges, as means over directions and each element's atoms, are 3.89 for Lu, 5.63 for Ti and −2.68 for O. A line's dipole needn't follow from the mean Born charges, since their principal values run from 4.68 to 6.84 for Ti and from −5.80 to −1.31 for O.", "The remaining notes are on the crystal's structure and ground state.", "The crystal lies 15 meV per atom above another structure of this formula, one from the Materials Project in space group Pnma too but with its atoms arranged differently."]}, "run_times": {"this_property": ["r²SCAN DFPT Γ-point phonons, permittivity and Born charges with their ground state (32 atoms, 30 k-points, further k-points of its own for the field's response): 2.2 min on 16 vCPUs (Intel Xeon)."]}}